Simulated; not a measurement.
{"formula": "Sc5Co2Bi", "space_group": "I4/mcm", "property": "magnetic ground state among collinear orders", "method": {"name": "r²SCAN", "program": "dft", "known_error": "On metals of V to Ni other than oxides and halides in our tests, it told rightly whether a magnet has a net moment or is an antiferromagnet in 82 of 96, made strong magnets' net moments 14% too large on average, and gave moments to 13 of 22 that have no magnetic order. Its competing phases and elements may have used any of our builds. Put on one zero, their energies agreed within 0.13 meV per atom in nine of ten, but about one magnetic run in fifty ended in another state."}, "notes": ["The moments are spins alone, and a site's is that within a sphere whose radius is about 0.4 of its atom's shortest bond.", "A label such as Sc2 counts that element's sites, in the structure's order.", "The values with spin–orbit coupling rest on a further run, with no atom moved and the spins started along c. All the others leave it out.", "r²SCAN puts the magnetic metals Cr, Fe and Co too low in energy beside many of their compounds, so one that has been made can seem unstable, most of all where that element is among its competing phases.", "Plain r²SCAN's moments in the antiferromagnetic metals that we tested were about right where the measured ones are large, but 1 to 2 μB too high where those are about 2 μB or less. Plain r²SCAN also gives moments, small or large, to many metals that have no magnetic order."], "caution": "Some of these results are doubtful; see the notes after them.", "structure": {"cell": {"a": 6.92, "c": 13.85}, "sites": [["Sc", "4c", 0, 0, 0], ["Sc", "16l", 0.1608, 0.6608, 0.1273], ["Co", "8h", 0.3636, 0.8636, 0], ["Bi", "4a", 0, 0, 0.25]], "relaxed_in": "r²SCAN", "starting_structure": "a calculated one from the Alexandria database"}, "values": {"magnetic_order": "antiferromagnetic", "kind_of_order_is_decided_in_this_method": true, "net_moment_μB_per_formula_unit": 0.0, "site_moments_μB": {"Sc2": [0.27, -0.27, 0.13, -0.13], "Co": [0.9, -0.9]}, "with_spin_orbit": {"sizes_of_spin_moments_μB": {"Sc": {"from": 0.0, "to": 0.27}, "Co": 0.89}}, "without_it_on_the_same_k_points": {"sizes_of_spin_moments_μB": {"Sc": {"from": 0.0, "to": 0.27}, "Co": 0.9}}, "list_of_orders": [{"order": "the ground state's order (spins opposed in all of the Co–Sc2 pairs at 2.65 Å, half of the Co–Co pairs at 3.79 Å and none at 7.26 Å)", "energy_meV_per_magnetic_atom": -11.9}, {"order": "parallel spins on Co (0.1 μB on Sc and 0.6 μB on Co)", "energy_meV_per_magnetic_atom": 0}, {"order": "spins opposed in all of the Co–Co pairs at 3.79 Å and none at 7.26 Å (no moment on Sc and 0.2 μB on Co)", "energy_meV_per_magnetic_atom": 4.9}]}, "ground_state": {"method": "r²SCAN", "program": "dft", "energy_above_hull_meV_per_atom": 57}, "notes_on_the_results": {"notes": ["By their coarse meshes of k-points, the list's energies can be several meV off.", "Spins are parallel out to 2.67 Å, and opposed in half of the Co–Co pairs at 3.80 Å and in all at 5.37 Å. The spins form (110) layers 1.3 to 2.2 Å apart, three up and three down.", "This is the lowest state found from 11 collinear starts. The list's distances and energies, per Co, are from rougher runs with fewer k-points, on the structure relaxed from parallel spins. With the two compared states relaxed and with the full k-points, this state lies 39 meV per Co below the state whose large Co spins are parallel. The list leaves out further states, from +8.4 up.", "In its magnetic order, a distortion strains the crystal by up to 1.2% and shifts atoms by up to 0.09 Å, which is averaged out in the structure that is given."]}}